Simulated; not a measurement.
{"formula": "MgPd15Cu4", "space_group": "P4/mmm", "property": "orbital make-up of the electronic states", "method": {"name": "r²SCAN, with Löwdin's projections of the states", "program": "our DFT code", "known_error": "In our tests on 61 crystals, our DFT code and VASP agreed within 0.05 eV on a centre and 1 point on a share nine times in ten, but another choice of orbitals often changes a share by 10 to 60% of itself, and typically moves a centre by 0.1 eV, or by 0.3 for an early metal's d and 0.7 for a metal's p."}, "notes": ["Our DFT code projects the states on free atoms' orbitals, made orthogonal by Löwdin's method, and our own script averages over energy, so counts and shares are approximate.", "A shell's centre is the mean energy of the middle 80% of its filled states, over all its element's atoms, and its marks are the means around their 10% and 90% points. Its count includes its share of the bonds, so a formally empty shell has one too.", "Energies are from the Fermi level, and states are counted down to −12 eV. A shell may have gaps between its marks, so its centre is a mean and needn't be a level. Weight in a distant band can pull a mark far out, and the centre too.", "Densities of states are of both spins, and are converged to about 5%, except beside narrow peaks and in dips. Those at the Fermi level are averaged over about 0.1 eV, so beside a steep edge they take in its tail.", "The rest of the states lies in shells that aren't named, such as most elements' outer s, or in no orbital, as between the atoms. Most metals' empty p shells aren't projected on, so their neighbours' counts and shares take in part of that weight."], "values": {"filled_shells": {"Pd 4d": {"electrons_per_atom": 9.4, "centre_eV": -2.66, "lower_mark_eV": -4.7, "upper_mark_eV": -0.7}, "Cu 3d": {"electrons_per_atom": 9.8, "centre_eV": -2.07, "lower_mark_eV": -3.7, "upper_mark_eV": -0.8}}, "states_at_the_fermi_level_per_eV_per_atom": 1.06, "mean_states_per_eV_per_atom_in_ranges_from_the_fermi_level": {"−1.5 to 0 eV": 1.73, "−0.3 to 0 eV": 0.99, "0 to 0.3 eV": 0.79, "0 to 1.5 eV": 0.39}, "shares_at_the_fermi_level_percent": {"Pd 4d": 87, "Cu 3d": 3, "the rest": 10}, "states_at_the_fermi_level_per_eV_per_atom_of_its_element": {"Pd 4d": 1.22, "Cu 3d": 0.16}}, "structure": {"cell": {"a": 3.86, "c": 19.235}, "sites": [["Mg", "1a", 0, 0, 0], ["Pd", "1c", 0.5, 0.5, 0], ["Pd", "2e", 0, 0.5, 0.5], ["Pd", "2h", 0.5, 0.5, 0.2035], ["Pd", "2h", 0.5, 0.5, 0.4013], ["Pd", "4i", 0, 0.5, 0.1043], ["Pd", "4i", 0, 0.5, 0.3025], ["Cu", "2g", 0, 0, 0.2035], ["Cu", "2g", 0, 0, 0.4011]], "relaxed_in": "r²SCAN", "starting_structure": "a calculated one from the Alexandria database"}, "ground_state": {"method": "r²SCAN", "program": "our DFT code", "energy_above_hull_meV_per_atom": 12, "magnetic_order": "none"}, "notes_on_the_results": {"notes": ["Within 1.5 eV of the Fermi level the density of states, per eV and atom and averaged over about 0.1 eV, is highest (2.60) at −0.70 eV. Within 1.5 eV of the Fermi level it is lowest (0.20) at the upper end of that range."]}, "run_times": {"this_property": ["Our DFT code, r²SCAN single point with density of states (20 atoms, 243 k-points, 1,156-point k-mesh for the density of states): 76 s on 16 vCPUs (Intel Xeon)."]}}